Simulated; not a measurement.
{"material": "amorphous Hf₀.₆Sc₀.₄O₁.₈ on Ge", "family": "amorphous insulators on silicon, germanium and other cubic channels", "design": {"channel": "Ge", "host": "Hf", "guest": "Sc", "share": 0.4, "nitrogen": 0}, "what": "one periodic stack of amorphous Hf₀.₆Sc₀.₄O₁.₈ and Ge(001), with two interfaces", "formula": "Hf27Sc18Ge88O97", "method": "A stack is periodic, with two abrupt interfaces on Ge(001), and has no native oxide, interlayer, hydrogen or fixed charge. The insulator has just enough extra anions to take the electrons of the faces' cut bonds. The insulator was melted and quenched between the faces by the learned potential PET-MAD, with every mass set to 25 u, under restraints that keep the channel whole, its back bonds free of anions, the anions apart and the film unpolarised. Then r²SCAN relaxed it for up to about eight steps at one k-point, with the channel's inner planes held, and lined up the two sides by the potentials at their atoms. The insulator's edges are medians over 6 cells of the glass alone, which PET-MAD quenched and r²SCAN relaxed. They are from PBE0 with 1/ε∞ of exact exchange, in one snapshot of PET-MAD's zero-point and 300 K vibrations. The channel's edges are HSE06's at r²SCAN's lattice, with the valence edge raised as spin–orbit coupling raises r²SCAN's. The code is our DFT code, but for the channel's lattice and spin–orbit shift and the glass's ε∞, which are VASP's.", "check_against_measurements": {"summary": "This method failed its check, against internal photoemission from one group on 12 channels and photoemission from seven groups on silicon. Between channels, a change in the insulator's conduction edge over the channel's valence edge was 0.68 eV off (root mean square), where 0.5 was allowed and predicting no change gives 0.70. A change of insulator was 0.69 eV off for electrons, against 0.64, and 0.87 for holes, against 0.92. Without silica, both were about twice as far off as predicting no change. Against internal photoemission, the conduction edges of insulators other than silica lay 0.5 eV too low on silicon, on average, and 0.5 eV too high on germanium. Barriers for holes were 0.7 eV too high on average, and Al₂O₃'s and HfO₂'s on silicon 0.9 to 2.3 eV too high. Nine of the alloy channels weren't compared, SiGe among them. The channel's gap, which the barrier for electrons subtracts, is unchecked, as are the density, the permittivity and the bonds.", "properties": {}}, "caveats": ["The potential feels no long-range field, and it sets where the ions near the interface end up, and so the interface's dipole. Melting eight pairs again in r²SCAN moved their mean barriers by up to 0.7 eV, and the standard errors leave that out.", "A stack has a gap if r²SCAN gives it over 0.3 eV at its one k-point. The others are averaged in, and the mean is unsound if they are the majority.", "By our own rule, a cell is partly crystallised if its cations' strongest Bragg peak is over half a perfect crystal's. Glassy ones have 0.15 to 0.4 of it, and some lie between.", "The hybrid's gaps of these glasses can miss those of real films by about 2 eV either way. Silica's is 9.9 eV against a measured 8.9 (Afanas'ev and Stesmans, 2000)."], "against_photoemission": "This very pair wasn't compared. In the check's HfO₂ on Ge, the insulator's conduction edge over the channel's valence edge is 0.52 eV above one group's measured value, and the barrier for holes is within 0.1 eV of what follows from that group's gap of the insulator. This design may miss by another amount.", "this_stack": {"electron_barrier_ev": 2.572, "hole_barrier_ev": 2.884, "r2scan_gap_at_one_k_point_ev": 0.691}, "mean_of_all_stacks": {"electron_barrier_ev": 2.733, "hole_barrier_ev": 2.723, "percent_with_a_gap": 90.0}, "partly_crystallised": false, "strongest_bragg_peak_of_the_cations": 0.376, "mean_atom_of_the_channel_faces": {"bonds_to_insulator_anions": 2.125, "bonds_to_insulator_cations": 0.062, "bonds_along_the_face": 0.0, "share_with_under_four_bonds": 0.0}, "largest_force_left_ev_angstrom": 0.094, "quench_ps": 14.1, "structure_from_learned_potential": {"lattice_angstrom": [[11.361, 0.0, 0.0], [0.0, 11.361, 0.0], [0.0, 0.0, 30.701]], "sites_fractional": [["Ge", 0.9781, 0.9833, 0.4608], ["Ge", 0.2858, 0.2574, 0.47], ["Ge", 0.0257, 0.5097, 0.4632], ["Ge", 0.21, 0.7344, 0.478], ["Ge", 0.5266, 0.9996, 0.46], ["Ge", 0.729, 0.213, 0.4689], ["Ge", 0.4745, 0.4832, 0.4684], ["Ge", 0.7718, 0.7735, 0.4638], ["Ge", 0.1355, 0.3633, 0.4207], ["Ge", 0.3852, 0.1215, 0.4187], ["Ge", 0.1287, 0.8725, 0.4194], ["Ge", 0.3632, 0.6305, 0.4217], ["Ge", 0.6264, 0.3721, 0.4244], ["Ge", 0.8689, 0.1236, 0.4159], ["Ge", 0.6342, 0.8697, 0.4123], ["Ge", 0.8841, 0.6276, 0.4194], ["Ge", 0.0011, 0.2494, 0.3726], ["Ge", 0.252, 0.001, 0.3728], ["Ge", 0.0032, 0.7521, 0.371], ["Ge", 0.251, 0.4985, 0.3725], ["Ge", 0.5041, 0.2529, 0.3724], ["Ge", 0.7517, 0.0001, 0.3681], ["Ge", 0.4966, 0.7439, 0.3719], ["Ge", 0.7509, 0.4993, 0.3749], ["Ge", 0.125, 0.125, 0.3238], ["Ge", 0.375, 0.375, 0.3238], ["Ge", 0.125, 0.625, 0.3238], ["Ge", 0.375, 0.875, 0.3238], ["Ge", 0.625, 0.125, 0.3238], ["Ge", 0.875, 0.375, 0.3238], ["Ge", 0.625, 0.625, 0.3238], ["Ge", 0.875, 0.875, 0.3238], ["Ge", 0.0, 0.0, 0.2775], ["Ge", 0.25, 0.25, 0.2775], ["Ge", 0.0, 0.5, 0.2775], ["Ge", 0.25, 0.75, 0.2775], ["Ge", 0.5, 0.0, 0.2775], ["Ge", 0.75, 0.25, 0.2775], ["Ge", 0.5, 0.5, 0.2775], ["Ge", 0.75, 0.75, 0.2775], ["Ge", 0.125, 0.375, 0.2313], ["Ge", 0.375, 0.125, 0.2313], ["Ge", 0.125, 0.875, 0.2313], ["Ge", 0.375, 0.625, 0.2313], ["Ge", 0.625, 0.375, 0.2313], ["Ge", 0.875, 0.125, 0.2313], ["Ge", 0.625, 0.875, 0.2313], ["Ge", 0.875, 0.625, 0.2313], ["Ge", 0.0, 0.25, 0.185], ["Ge", 0.25, 0.0, 0.185], ["Ge", 0.0, 0.75, 0.185], ["Ge", 0.25, 0.5, 0.185], ["Ge", 0.5, 0.25, 0.185], ["Ge", 0.75, 0.0, 0.185], ["Ge", 0.5, 0.75, 0.185], ["Ge", 0.75, 0.5, 0.185], ["Ge", 0.125, 0.125, 0.1388], ["Ge", 0.375, 0.375, 0.1388], ["Ge", 0.125, 0.625, 0.1388], ["Ge", 0.375, 0.875, 0.1388], ["Ge", 0.625, 0.125, 0.1388], ["Ge", 0.875, 0.375, 0.1388], ["Ge", 0.625, 0.625, 0.1388], ["Ge", 0.875, 0.875, 0.1388], ["Ge", 0.0016, 0.0007, 0.0906], ["Ge", 0.248, 0.2563, 0.0879], ["Ge", 0.9945, 0.5116, 0.0891], ["Ge", 0.2485, 0.7527, 0.0909], ["Ge", 0.499, 0.0043, 0.0927], ["Ge", 0.7497, 0.2502, 0.0928], ["Ge", 0.4962, 0.5022, 0.0928], ["Ge", 0.7492, 0.7511, 0.0893], ["Ge", 0.126, 0.3973, 0.0419], ["Ge", 0.3793, 0.1238, 0.0431], ["Ge", 0.1248, 0.876, 0.0419], ["Ge", 0.3792, 0.6305, 0.0463], ["Ge", 0.6151, 0.3717, 0.0488], ["Ge", 0.8769, 0.1291, 0.0462], ["Ge", 0.6326, 0.8923, 0.046], ["Ge", 0.8651, 0.6312, 0.036], ["Ge", 0.9806, 0.2803, 0.0024], ["Ge", 0.2775, 0.9788, 0.9975], ["Ge", 0.972, 0.7912, 0.9913], ["Ge", 0.2549, 0.5272, 0.9922], ["Ge", 0.5241, 0.2305, 0.9955], ["Ge", 0.748, 0.0174, 0.9948], ["Ge", 0.5008, 0.7704, 0.0025], ["Ge", 0.7421, 0.4711, 0.9962], ["O", 0.6548, 0.7048, 0.8481], ["O", 0.185, 0.2298, 0.6127], ["O", 0.0425, 0.3881, 0.6931], ["O", 0.1565, 0.18, 0.7014], ["O", 0.7739, 0.3454, 0.7049], ["O", 0.511, 0.5413, 0.5211], ["Hf", 0.3979, 0.4586, 0.755], ["Hf", 0.62, 0.671, 0.7385], ["Sc", 0.6305, 0.9484, 0.7285], ["O", 0.2975, 0.8973, 0.7777], ["O", 0.5662, 0.1067, 0.6926], ["O", 0.1307, 0.7828, 0.6033], ["O", 0.4393, 0.615, 0.7142], ["Hf", 0.8201, 0.9449, 0.6346], ["O", 0.3506, 0.0578, 0.8484], ["O", 0.9779, 0.7787, 0.9331], ["O", 0.5555, 0.7506, 0.58], ["Hf", 0.2062, 0.0134, 0.8888], ["O", 0.2257, 0.8387, 0.9016], ["Hf", 0.4555, 0.4188, 0.9107], ["O", 0.5648, 0.5331, 0.7794], ["O", 0.6547, 0.2821, 0.6283], ["Hf", 0.9926, 0.0866, 0.8044], ["O", 0.494, 0.4867, 0.6288], ["O", 0.6006, 0.9739, 0.8578], ["Hf", 0.2996, 0.222, 0.8253], ["O", 0.5578, 0.0286, 0.7792], ["O", 0.9963, 0.2632, 0.8318], ["Sc", 0.5374, 0.8591, 0.6314], ["O", 0.0604, 0.2692, 0.9544], ["O", 0.7774, 0.6165, 0.7694], ["O", 0.8015, 0.4125, 0.7975], ["O", 0.9603, 0.3011, 0.5925], ["O", 0.366, 0.8455, 0.9816], ["O", 0.8454, 0.1373, 0.9349], ["O", 0.9539, 0.2147, 0.7526], ["Hf", 0.8212, 0.7237, 0.82], ["O", 0.3552, 0.1413, 0.7602], ["Hf", 0.4943, 0.6305, 0.8346], ["O", 0.5651, 0.477, 0.8627], ["O", 0.7795, 0.9953, 0.6975], ["O", 0.6691, 0.442, 0.9459], ["Hf", 0.2918, 0.1375, 0.5787], ["O", 0.1471, 0.5824, 0.4908], ["Hf", 0.8497, 0.4863, 0.735], ["O", 0.2695, 0.4658, 0.7085], ["Sc", 0.9305, 0.1607, 0.5507], ["O", 0.6563, 0.0018, 0.6153], ["O", 0.7117, 0.7942, 0.6377], ["O", 0.2764, 0.9225, 0.6936], ["Hf", 0.9072, 0.454, 0.5687], ["O", 0.9588, 0.7856, 0.7863], ["O", 0.0192, 0.5715, 0.5887], ["O", 0.3799, 0.3714, 0.4936], ["O", 0.8711, 0.8829, 0.4841], ["O", 0.9139, 0.0214, 0.5869], ["Sc", 0.4308, 0.4277, 0.571], ["O", 0.3752, 0.5844, 0.8868], ["O", 0.0574, 0.9723, 0.7514], ["Hf", 0.0021, 0.7013, 0.6401], ["Hf", 0.0513, 0.2502, 0.6536], ["O", 0.1581, 0.1564, 0.7885], ["Hf", 0.5169, 0.1923, 0.7464], ["O", 0.7129, 0.9391, 0.9418], ["O", 0.6961, 0.5593, 0.6949], ["O", 0.4893, 0.7653, 0.7805], ["Hf", 0.9371, 0.4286, 0.8401], ["O", 0.4338, 0.2478, 0.5866], ["O", 0.8936, 0.7889, 0.5895], ["Sc", 0.1334, 0.8117, 0.7994], ["Sc", 0.3441, 0.5781, 0.6518], ["O", 0.3375, 0.3551, 0.8707], ["Hf", 0.8155, 0.1724, 0.7202], ["Hf", 0.2167, 0.0448, 0.7371], ["Sc", 0.4941, 0.7359, 0.5214], ["O", 0.6807, 0.2161, 0.7732], ["O", 0.3696, 0.4504, 0.9663], ["O", 0.0458, 0.0354, 0.9183], ["Hf", 0.3588, 0.7824, 0.7287], ["O", 0.8041, 0.2369, 0.5184], ["O", 0.9503, 0.6056, 0.6955], ["Sc", 0.0615, 0.6489, 0.8933], ["O", 0.5345, 0.7408, 0.9457], ["Hf", 0.119, 0.5593, 0.718], ["Sc", 0.2391, 0.5009, 0.8441], ["Sc", 0.1049, 0.3053, 0.7522], ["Sc", 0.9002, 0.8882, 0.7361], ["Hf", 0.6208, 0.4121, 0.6667], ["O", 0.0222, 0.0494, 0.5107], ["O", 0.809, 0.8476, 0.8708], ["O", 0.0153, 0.4759, 0.7703], ["O", 0.1012, 0.787, 0.5173], ["Sc", 0.1776, 0.6426, 0.5616], ["O", 0.8452, 0.3526, 0.9847], ["O", 0.9394, 0.456, 0.5068], ["O", 0.0867, 0.4754, 0.876], ["O", 0.6991, 0.7292, 0.5129], ["O", 0.8951, 0.9303, 0.9853], ["O", 0.3152, 0.7167, 0.5225], ["Sc", 0.6364, 0.3697, 0.8158], ["O", 0.4529, 0.7962, 0.8691], ["O", 0.1592, 0.626, 0.6597], ["Hf", 0.7325, 0.7098, 0.5799], ["O", 0.183, 0.9946, 0.5836], ["O", 0.4067, 0.0069, 0.6141], ["Sc", 0.0425, 0.9042, 0.5599], ["O", 0.2071, 0.6307, 0.9504], ["O", 0.3734, 0.7544, 0.6432], ["O", 0.7271, 0.819, 0.7557], ["O", 0.2409, 0.377, 0.7907], ["O", 0.6675, 0.2368, 0.8634], ["O", 0.2772, 0.0486, 0.9479], ["O", 0.0951, 0.9578, 0.8367], ["O", 0.3501, 0.5757, 0.8006], ["O", 0.2949, 0.5281, 0.5876], ["Sc", 0.5544, 0.1421, 0.6253], ["O", 0.4656, 0.3153, 0.7956], ["O", 0.8678, 0.3464, 0.8935], ["Hf", 0.8889, 0.9579, 0.9141], ["O", 0.5323, 0.8279, 0.6999], ["O", 0.949, 0.8496, 0.672], ["Hf", 0.6326, 0.8371, 0.8938], ["O", 0.1721, 0.1867, 0.8737], ["O", 0.2506, 0.1835, 0.518], ["O", 0.8325, 0.0357, 0.7753], ["O", 0.6207, 0.1069, 0.4855], ["O", 0.9126, 0.1486, 0.6652], ["O", 0.6567, 0.1501, 0.9801], ["Hf", 0.3453, 0.7373, 0.9217], ["Hf", 0.9992, 0.2073, 0.8986], ["O", 0.9076, 0.6093, 0.8563], ["O", 0.8805, 0.075, 0.8579], ["O", 0.1565, 0.6774, 0.842], ["Hf", 0.7256, 0.2701, 0.9245], ["O", 0.766, 0.5418, 0.589], ["O", 0.4786, 0.8981, 0.4986], ["Sc", 0.4494, 0.9307, 0.8193], ["Sc", 0.7077, 0.0907, 0.8248], ["Sc", 0.2665, 0.8914, 0.6291], ["O", 0.5072, 0.3524, 0.7116], ["O", 0.5199, 0.2698, 0.9386], ["O", 0.1978, 0.7043, 0.744]]}, "structure_after_r2scan": {"lattice_angstrom": [[11.361, 0.0, 0.0], [0.0, 11.361, 0.0], [0.0, 0.0, 30.701]], "sites_fractional": [["Ge", 0.9675, 0.9816, 0.4609], ["Ge", 0.278, 0.2513, 0.4672], ["Ge", 0.0217, 0.507, 0.4604], ["Ge", 0.1993, 0.7331, 0.4769], ["Ge", 0.5252, 0.9982, 0.4595], ["Ge", 0.7232, 0.2157, 0.4689], ["Ge", 0.4646, 0.478, 0.4667], ["Ge", 0.7662, 0.7686, 0.4621], ["Ge", 0.131, 0.3608, 0.4193], ["Ge", 0.3839, 0.1192, 0.418], ["Ge", 0.1228, 0.8751, 0.4204], ["Ge", 0.3572, 0.6295, 0.4216], ["Ge", 0.6214, 0.3725, 0.4245], ["Ge", 0.8638, 0.1251, 0.4165], ["Ge", 0.6307, 0.8683, 0.4117], ["Ge", 0.8817, 0.6265, 0.4182], ["Ge", 0.9982, 0.2467, 0.3714], ["Ge", 0.2502, 0.9995, 0.372], ["Ge", 0.0019, 0.7522, 0.3705], ["Ge", 0.249, 0.4965, 0.3716], ["Ge", 0.503, 0.2512, 0.3717], ["Ge", 0.7504, 0.9989, 0.3678], ["Ge", 0.4936, 0.7414, 0.3711], ["Ge", 0.7487, 0.4977, 0.3738], ["Ge", 0.125, 0.125, 0.3238], ["Ge", 0.375, 0.375, 0.3238], ["Ge", 0.125, 0.625, 0.3238], ["Ge", 0.375, 0.875, 0.3238], ["Ge", 0.625, 0.125, 0.3238], ["Ge", 0.875, 0.375, 0.3238], ["Ge", 0.625, 0.625, 0.3238], ["Ge", 0.875, 0.875, 0.3238], ["Ge", 0.0, 0.0, 0.2775], ["Ge", 0.25, 0.25, 0.2775], ["Ge", 0.0, 0.5, 0.2775], ["Ge", 0.25, 0.75, 0.2775], ["Ge", 0.5, 0.0, 0.2775], ["Ge", 0.75, 0.25, 0.2775], ["Ge", 0.5, 0.5, 0.2775], ["Ge", 0.75, 0.75, 0.2775], ["Ge", 0.125, 0.375, 0.2313], ["Ge", 0.375, 0.125, 0.2313], ["Ge", 0.125, 0.875, 0.2313], ["Ge", 0.375, 0.625, 0.2313], ["Ge", 0.625, 0.375, 0.2313], ["Ge", 0.875, 0.125, 0.2313], ["Ge", 0.625, 0.875, 0.2313], ["Ge", 0.875, 0.625, 0.2313], ["Ge", 0.0, 0.25, 0.185], ["Ge", 0.25, 0.0, 0.185], ["Ge", 0.0, 0.75, 0.185], ["Ge", 0.25, 0.5, 0.185], ["Ge", 0.5, 0.25, 0.185], ["Ge", 0.75, 0.0, 0.185], ["Ge", 0.5, 0.75, 0.185], ["Ge", 0.75, 0.5, 0.185], ["Ge", 0.125, 0.125, 0.1388], ["Ge", 0.375, 0.375, 0.1388], ["Ge", 0.125, 0.625, 0.1388], ["Ge", 0.375, 0.875, 0.1388], ["Ge", 0.625, 0.125, 0.1388], ["Ge", 0.875, 0.375, 0.1388], ["Ge", 0.625, 0.625, 0.1388], ["Ge", 0.875, 0.875, 0.1388], ["Ge", 0.9997, 0.0006, 0.0908], ["Ge", 0.2484, 0.2557, 0.0889], ["Ge", 0.9949, 0.51, 0.0896], ["Ge", 0.2475, 0.7531, 0.0911], ["Ge", 0.4981, 0.0043, 0.0928], ["Ge", 0.75, 0.2492, 0.0926], ["Ge", 0.4959, 0.5014, 0.0928], ["Ge", 0.7486, 0.7501, 0.0897], ["Ge", 0.1248, 0.3929, 0.0427], ["Ge", 0.3765, 0.123, 0.0427], ["Ge", 0.1214, 0.875, 0.0416], ["Ge", 0.3757, 0.6282, 0.0462], ["Ge", 0.6144, 0.3699, 0.0486], ["Ge", 0.873, 0.1245, 0.045], ["Ge", 0.6285, 0.8887, 0.0461], ["Ge", 0.8646, 0.6286, 0.0361], ["Ge", 0.9815, 0.2748, 0.0033], ["Ge", 0.2729, 0.9774, 0.9978], ["Ge", 0.9688, 0.7882, 0.9916], ["Ge", 0.2516, 0.5226, 0.9935], ["Ge", 0.5228, 0.2292, 0.9962], ["Ge", 0.7415, 0.0118, 0.995], ["Ge", 0.493, 0.7699, 0.0033], ["Ge", 0.7451, 0.464, 0.9969], ["O", 0.6451, 0.6966, 0.8486], ["O", 0.1843, 0.2248, 0.61], ["O", 0.0429, 0.3807, 0.6919], ["O", 0.1489, 0.1698, 0.7001], ["O", 0.7626, 0.3408, 0.7049], ["O", 0.4974, 0.535, 0.5198], ["Hf", 0.3874, 0.4528, 0.7541], ["Hf", 0.6061, 0.6665, 0.7367], ["Sc", 0.6138, 0.9452, 0.7229], ["O", 0.2863, 0.8891, 0.7778], ["O", 0.5422, 0.0989, 0.691], ["O", 0.1111, 0.7724, 0.6018], ["O", 0.4274, 0.6097, 0.7135], ["Hf", 0.7974, 0.9196, 0.6327], ["O", 0.3414, 0.0485, 0.8477], ["O", 0.9731, 0.7707, 0.9338], ["O", 0.54, 0.737, 0.5758], ["Hf", 0.1974, 0.0039, 0.8884], ["O", 0.2199, 0.8295, 0.9016], ["Hf", 0.4409, 0.4106, 0.9096], ["O", 0.5533, 0.5255, 0.779], ["O", 0.6416, 0.2663, 0.6302], ["Hf", 0.9816, 0.0766, 0.8034], ["O", 0.48, 0.4741, 0.6275], ["O", 0.5943, 0.9647, 0.8561], ["Hf", 0.2883, 0.2118, 0.824], ["O", 0.5494, 0.0195, 0.7771], ["O", 0.9882, 0.2546, 0.8314], ["Sc", 0.5162, 0.8417, 0.6283], ["O", 0.0562, 0.2619, 0.9542], ["O", 0.7617, 0.6153, 0.7703], ["O", 0.7896, 0.4088, 0.7985], ["O", 0.9544, 0.2915, 0.5906], ["O", 0.3593, 0.8438, 0.9819], ["O", 0.8389, 0.1317, 0.934], ["O", 0.9429, 0.2074, 0.7532], ["Hf", 0.8132, 0.7107, 0.823], ["O", 0.3445, 0.1303, 0.7604], ["Hf", 0.4847, 0.6228, 0.8344], ["O", 0.5535, 0.4681, 0.863], ["O", 0.7685, 0.9935, 0.6932], ["O", 0.6728, 0.4371, 0.9467], ["Hf", 0.28, 0.1246, 0.5751], ["O", 0.1415, 0.5792, 0.4886], ["Hf", 0.8322, 0.4837, 0.736], ["O", 0.2606, 0.4628, 0.7072], ["Sc", 0.9097, 0.149, 0.5528], ["O", 0.6343, 0.9839, 0.6157], ["O", 0.689, 0.7724, 0.6356], ["O", 0.2606, 0.9092, 0.6929], ["Hf", 0.8946, 0.4388, 0.5643], ["O", 0.9419, 0.7809, 0.7869], ["O", 0.0044, 0.5577, 0.5864], ["O", 0.371, 0.3646, 0.4912], ["O", 0.8608, 0.8801, 0.4833], ["O", 0.8898, 0.0055, 0.5873], ["Sc", 0.4173, 0.4169, 0.569], ["O", 0.3645, 0.5772, 0.8868], ["O", 0.0459, 0.9625, 0.7506], ["Hf", 0.986, 0.6849, 0.6382], ["Hf", 0.0519, 0.2472, 0.6515], ["O", 0.1468, 0.1469, 0.7873], ["Hf", 0.5049, 0.1853, 0.746], ["O", 0.7039, 0.9358, 0.9417], ["O", 0.6819, 0.5503, 0.6951], ["O", 0.4794, 0.7576, 0.7805], ["Hf", 0.9298, 0.4186, 0.8391], ["O", 0.4231, 0.2349, 0.5831], ["O", 0.8729, 0.7714, 0.588], ["Sc", 0.1189, 0.8037, 0.7985], ["Sc", 0.33, 0.5687, 0.6496], ["O", 0.3259, 0.3461, 0.8696], ["Hf", 0.8091, 0.1682, 0.7177], ["Hf", 0.2058, 0.0348, 0.7364], ["Sc", 0.4794, 0.7299, 0.5174], ["O", 0.669, 0.2103, 0.7719], ["O", 0.3627, 0.4436, 0.9666], ["O", 0.0373, 0.0275, 0.9177], ["Hf", 0.3444, 0.7741, 0.7297], ["O", 0.7952, 0.2441, 0.5194], ["O", 0.9363, 0.5922, 0.6948], ["Sc", 0.0544, 0.6391, 0.8942], ["O", 0.5274, 0.7369, 0.9468], ["Hf", 0.1065, 0.5501, 0.7171], ["Sc", 0.2287, 0.4926, 0.8428], ["Sc", 0.0936, 0.2955, 0.7512], ["Sc", 0.8836, 0.8798, 0.7346], ["Hf", 0.6086, 0.4019, 0.6659], ["O", 0.0042, 0.0441, 0.5124], ["O", 0.8006, 0.8365, 0.8724], ["O", 0.0022, 0.4677, 0.7696], ["O", 0.0866, 0.781, 0.5159], ["Sc", 0.1637, 0.6341, 0.5593], ["O", 0.8484, 0.348, 0.9857], ["O", 0.9344, 0.4524, 0.5034], ["O", 0.0791, 0.4661, 0.8758], ["O", 0.6905, 0.7185, 0.51], ["O", 0.8884, 0.9248, 0.9852], ["O", 0.302, 0.7171, 0.5222], ["Sc", 0.6245, 0.3618, 0.8154], ["O", 0.4454, 0.7888, 0.8696], ["O", 0.1444, 0.6176, 0.6588], ["Hf", 0.7144, 0.6909, 0.5766], ["O", 0.1615, 0.9881, 0.5835], ["O", 0.3879, 0.9949, 0.6115], ["Sc", 0.0237, 0.894, 0.5591], ["O", 0.2005, 0.6245, 0.9519], ["O", 0.3561, 0.7432, 0.6379], ["O", 0.7131, 0.8137, 0.7463], ["O", 0.2296, 0.3689, 0.7895], ["O", 0.6608, 0.2299, 0.8627], ["O", 0.2683, 0.0428, 0.9475], ["O", 0.0864, 0.9492, 0.8363], ["O", 0.3399, 0.569, 0.8003], ["O", 0.2807, 0.5188, 0.5856], ["Sc", 0.5364, 0.1296, 0.6239], ["O", 0.4539, 0.3073, 0.795], ["O", 0.8622, 0.3389, 0.8932], ["Hf", 0.8795, 0.952, 0.9138], ["O", 0.5103, 0.8225, 0.6979], ["O", 0.9287, 0.8323, 0.6706], ["Hf", 0.6236, 0.8307, 0.8938], ["O", 0.1633, 0.1771, 0.8727], ["O", 0.2405, 0.1733, 0.5142], ["O", 0.8214, 0.0278, 0.7732], ["O", 0.6201, 0.1047, 0.4854], ["O", 0.9111, 0.1554, 0.6656], ["O", 0.6536, 0.1476, 0.9805], ["Hf", 0.3388, 0.7302, 0.9228], ["Hf", 0.9935, 0.2006, 0.8987], ["O", 0.8997, 0.5987, 0.858], ["O", 0.8699, 0.0644, 0.8565], ["O", 0.1435, 0.6698, 0.8417], ["Hf", 0.7202, 0.2652, 0.9236], ["O", 0.752, 0.5237, 0.5856], ["O", 0.4727, 0.8967, 0.4977], ["Sc", 0.4416, 0.9227, 0.8183], ["Sc", 0.6984, 0.0831, 0.8226], ["Sc", 0.2475, 0.8816, 0.6277], ["O", 0.4954, 0.3457, 0.711], ["O", 0.5151, 0.268, 0.9394], ["O", 0.184, 0.6958, 0.744]]}, "definitions": "The barrier for holes is the channel's valence edge less the insulator's, and that for electrons is the insulator's conduction edge less the channel's. By our own rule, the glass's valence edge passes over one filled level for every 20 anions, which in oxides usually puts it 0.2 to 0.7 eV under the highest, and with nitrogen can put it further. Its conduction edge passes over up to as many empty levels that are spread over fewer than ten atoms.", "run_times": ["r²SCAN and HSE06 on the channel's crystal in our DFT code (8 atoms): 44 s on 16 vCPUs (Intel Xeon).", "melt, quench and vibrations of the glass with PET-MAD, 6 runs (98 atoms): 1,134 to 1,281 s each on 4 vCPUs (Intel Xeon).", "r²SCAN relaxation of the glass in our DFT code, 6 runs (98 atoms): 154 to 332 s each on 16 vCPUs (AMD EPYC, Intel Xeon).", "levels of the glass in our DFT code, once with HSE06 and twice with dielectric-dependent PBE0, 6 runs (98 atoms): 350 to 711 s each on 16 vCPUs (AMD EPYC, Intel Xeon).", "melt and quench of the insulator on the channel with PET-MAD, 10 runs (230 atoms): 973 to 1,618 s each on 16 vCPUs (AMD EPYC).", "r²SCAN relaxation of the stack in our DFT code, 10 runs (230 atoms): 414 to 896 s each on 16 vCPUs (AMD EPYC, Intel Xeon)."]}